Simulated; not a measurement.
{"formula": "ReO2", "space_group": "P2_1/c", "property": "Bader charges", "method": {"name": "r²SCAN, with Bader's analysis of the density", "program": "our DFT code", "known_error": "In our tests on over 100 crystals, our DFT code's and VASP's mean charges of an element differed by 0.01 e in the median, and by about 0.3 e at most, in perchlorates, where our DFT code's match a calculation with all the electrons."}, "notes": ["Sites are numbered by element in the order of the structure's list, and are given only where an element's atoms differ by 0.05 e or more.", "A Bader charge is not an oxidation state: in a salt it's usually smaller, and in an alloy it also counts how the atoms share the space.", "Our own script averages the atoms' charges, and gives any maximum of the density on a bond between two like atoms of a non-metal or metalloid to those atoms.", "Electrons between the atoms, as in an electride, count as an atom's unless the density has a maximum there.", "The values leave out spin–orbit coupling.", "The remaining notes are on the crystal's structure and ground state.", "Without a U, r²SCAN can turn an insulating oxide or halide with moments into a metal.", "The magnetic orders were compared without spin–orbit coupling, which is strong on Re, and can change which is lowest.", "r²SCAN can give a metal moments that are too large, or that the real one lacks, and can choose the wrong order."], "values": {"mean_charges_e": {"Re": 2.21, "O": -1.11}, "charges_of_unlike_sites_e": {"O1": -1.08, "O2": -1.13}, "mean_basin_volumes_Å3": {"Re": 10.8, "O": 10.8}}, "structure": {"cell": {"a": 5.503, "b": 4.882, "c": 5.571, "beta": 119.62}, "sites": [["Re", "4e", 0.2324, 0.0071, 0.2149], ["O", "4e", 0.1197, 0.6995, 0.37], ["O", "4e", 0.3887, 0.1818, 0.5941]], "relaxed_in": "r²SCAN", "starting_structure": "a calculated one from the Materials Project"}, "ground_state": {"method": "r²SCAN", "program": "our DFT code", "energy_above_hull_meV_per_atom": 86, "magnetic_order": "antiferromagnetic"}, "notes_on_the_results": {"notes": ["The remaining notes are on the crystal's structure and ground state.", "The crystal lies 86 meV per atom above another structure of this formula, a measured one (COD 9009092) in space group Pbcn.", "Spin–orbit coupling takes the ground state's density of states at the Fermi level from 0.09 to 0.13 per eV per atom."]}, "run_times": {"this_property": ["Our DFT code, r²SCAN single point with Bader charges (24 atoms, 336 k-points, spin-polarised): 1.9 min on 16 vCPUs (AMD EPYC)."]}}